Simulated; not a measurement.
{"formula": "TiTaSe", "space_group": "P4/nmm", "property": "band gap", "method": {"name": "HSE06, without phonons or spin–orbit coupling", "program": "dft", "known_error": "In our tests HSE06 closed several narrow gaps, of up to 0.3 eV, and an optical one of 0.75 eV. A zero can also be false where the real crystal has a lower symmetry."}, "notes": ["The calculation keeps the crystal's symmetry, so it could miss a gap that needs orbitals or charges to order, or atoms to pair."], "structure": {"origin_choice": 2, "cell": {"a": 3.352, "c": 9.88}, "sites": [["Ti", "2c", 0.25, 0.25, 0.2489], ["Ta", "2c", 0.25, 0.25, 0.923], ["Se", "2c", 0.25, 0.25, 0.6454]], "relaxed_in": "r²SCAN+rVV10", "starting_structure": "a calculated one from the Alexandria database"}, "values": {"band_gap_eV": 0.0, "band_gap_with_spin_orbit_eV": null}, "ground_state": {"method": "r²SCAN+rVV10", "program": "dft", "energy_above_hull_meV_per_atom": 20, "band_gap_eV": 0.0, "band_gap_with_spin_orbit_eV": 0.0, "magnetic_order": "none"}, "notes_on_the_results": {"notes": ["HSE06 with spin–orbit coupling wasn't run, since so plain a metal would have no gap with it either."]}, "run_times": {"this_property": ["HSE06 single point with band energies (6 atoms, 128 k-points, bands at 5 k-points): 59 s on 16 vCPUs (AMD EPYC).", "HSE06 single point (6 atoms, 128 k-points): 23 s on 16 vCPUs (AMD EPYC).", "Together these used 22 vCPU-minutes."]}}